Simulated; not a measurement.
{"property": "hyperfine couplings of a paramagnetic defect, as ESR and ENDOR would see them", "host": "monoclinic HfO₂", "formula": "HfO2", "defect": "Sr on a site of Hf next to W on a site of Hf", "symbol": "Sr_Hf–W_Hf", "charge": 1, "spin_S": "1/2", "method": "Every coupling is calculated by DFT, and not measured, in the plane-wave PAW program VASP 6.6.1 (a patched build), with the tensors as in Szász, Hornos, Marsman and Gali (Phys. Rev. B 88, 075202). Each is under its method's name: the screened hybrid HSE06; DD-PBE0, an unscreened hybrid with a share of 1/ε∞ = 0.22 of exact exchange (with ε∞ from r²SCAN in our DFT code); the meta-GGA r²SCAN; or the GGA PBEsol. With less exact exchange a trapped carrier tends to spread further. The cell has 144 sites, on r²SCAN's lattice from our DFT code, with the Γ point alone, a cutoff of 400 eV and the PAW files Hf_sv, O, Sr_sv_GW and W_sv_GW. The starting structure and the spin came from an earlier search over sites, shapes and spins, in r²SCAN and HSE06 in our DFT code. HSE06 relaxed it at that spin, aiming at forces under 0.05 eV/Å. Each method was then made self-consistent at that one structure and spin, from HSE06's orbitals. The contact term includes VASP's perturbative term for the core's polarisation at O, which VASP finds with a GGA's potential in every method. It leaves out the frozen core's polarisation at Hf, Sr and W. No quadrupole coupling is given for Hf, as the field gradient there depends too much on the PAW file or on spin–orbit coupling. The calculation is scalar-relativistic, with no spin–orbit coupling, and so has no g shift and no orbital term. It has no vibrations either. Nuclear spins, moments and abundances are from EasySpin's table, after Stone (IAEA INDC(NDS)-0658 and 0650).", "lab_check": "For nuclei other than transition-metal guests' own, the method passed its check against 73 measured couplings of 45 centres: HSE06's median error in a coupling's size was 7%, with 65 within 30%. DD-PBE0's was 7%, r²SCAN's 10% and PBEsol's 19%. HSE06's median error in 16 measured quadrupole couplings' sizes was 8%, and 58 of 71 centres had the point group of their source's model. Signs weren't checked, and many of the measured values were read from abstracts or from others' tables. Another 8 measured centres have no finished calculation.", "known_error": "In tests in HSE06 on a few centres, the largest coupling of the atom with the most spin changed by up to 7% in a cell twice as large (5 centres, in SiC, AlN, Si₃N₄ and HfO₂), by up to 3% with a higher cutoff and finer grids (9 centres), and by under 1% when relaxed further (10). In the first two of those tests, weaker couplings changed by up to 11% and 6%. All of those were at the Γ point. For five more centres in smaller cells of InGaZnO₄, In₂O₃ and ZnO, three of them at a mean-value point, the higher cutoff and finer grids changed none by over 4%. In narrower gaps the spin reaches further, and the errors are larger: for Se⁺ in Si, in PBEsol, 512 sites on a mesh changed the nearest Si's coupling by about 20%, and a weaker one by over a factor of two. Each PAW file was tested on a few small radicals or free ions, against all-electron X2C in PySCF in the same functional, with the coupling's operator by our own code. Each isotope below has VASP's error in a for the worst test with s-like spin, and for the worst with pure p or d spin, whose a comes from polarisation alone, where there was such a test. Those errors are percentages of the all-electron HSE06 value, and a positive one lies on the side away from zero. With p or d spin, much of r²SCAN's and PBEsol's difference from HSE06 in a is this error in the core's treatment, so b and the atoms' spins compare the functionals more fairly. The field gradients weren't tested in that way. Quadrupole couplings of B, Zn, Ga, Ge and In may be somewhat off. Searching 61 defects again, with three times the random moves, found a lower state at 7 of their 183 stable charges (4%).", "definitions": "Couplings are for H = S·A·I, with the state's whole spin S, and include the sign of the isotope's magnetic moment. The isotropic part a is the contact term. The axial part b is half of the dipolar principal value of largest size, so an axial tensor has a + 2b along its axis and a − b across it. At g = 2, 28.0 MHz splits a line by 1 mT. Vzz is the electric field gradient's principal value of largest size, and η is |Vxx − Vyy|/|Vzz|. In the methods other than HSE06, b and Vzz are from the principal values whose axes lie nearest to HSE06's. An atom's spin is the net spin, in electrons, of all the space that is nearer to it than to any other atom, so a vacancy's is shared among its neighbours. The parts by angular momentum are those within its PAW sphere, which misses much of a diffuse orbital and can take in some of a neighbour's. Places are in Å from the defect's middle. They and the axes are in the Cartesian frame of the primitive cell below. A small v is a vacancy.", "notes": ["In the search this charge was never the lowest, at any Fermi level in the gap, so it would be seen only out of equilibrium, as after light or irradiation.", "No a is given in r²SCAN for W. In the other methods it may be well off too, through the PAW file. "], "structure_in_HSE06": {"in_words": "One Sr lies on a 7-fold site of Hf, with 7 O at 2.33 to 2.47 Å. One W lies on a 7-fold site of Hf, with 7 O at 1.80 to 2.24 Å. Those two atoms are 3.99 Å apart.", "atoms_as_element_x_y_z_spin": ["Sr -1.40 -1.40 0.20 0.02", "W 1.40 1.40 -0.20 0.00", "O -0.09 0.44 -0.47 0.00", "O 0.32 2.78 0.43 0.00", "O 2.04 0.06 1.08 0.00", "O 2.89 2.39 -1.09 0.00", "O 0.75 1.95 -2.05 0.00", "O 2.49 2.39 1.41 0.00", "O 2.44 -0.18 -1.41 0.00", "O -2.29 -2.90 -1.33 0.00", "O 0.74 -2.33 0.60 0.53", "O -0.69 -0.60 2.33 0.00", "O -2.72 -2.96 1.50 0.00", "O -2.62 -0.15 -1.51 0.00", "O -3.17 -0.08 1.32 0.00", "O 2.58 -2.72 1.49 0.44"]}, "spin_on_all_atoms_by_element": {"HSE06": {"Hf": -0.03, "O": 1.01, "Sr": 0.02, "W": 0.0}, "DD-PBE0": {"Hf": -0.03, "O": 1.01, "Sr": 0.02, "W": 0.0}, "r²SCAN": {"Hf": -0.03, "O": 1.01, "Sr": 0.02, "W": 0.0}, "PBEsol": {"Hf": -0.02, "O": 1.0, "Sr": 0.02, "W": 0.0}}, "isotopes": {"⁸⁷Sr": {"I": "9/2", "γ/2π_MHz/T": -1.851, "Q_barn": 0.305, "natural_abundance_percent": 7.0, "tests_on_radicals": {"with s-like spin": {"all_electron_a_in_HSE06_MHz": -405, "VASP's_error_percent": {"HSE06": -2, "r²SCAN": 24, "PBEsol": -1}}, "VASP's_error_in_b_in_HSE06_percent": 8}}, "¹⁸³W": {"I": "1/2", "γ/2π_MHz/T": 1.796, "natural_abundance_percent": 14.31, "tests_on_radicals": {"with pure d spin": {"all_electron_a_in_HSE06_MHz": -355, "VASP's_error_percent": {"HSE06": 28, "r²SCAN": 46, "PBEsol": 16}}}}, "¹⁷O": {"I": "5/2", "γ/2π_MHz/T": -5.774, "Q_barn": -0.0256, "natural_abundance_percent": 0.038, "tests_on_radicals": {"with s-like spin": {"all_electron_a_in_HSE06_MHz": -275, "VASP's_error_percent": {"HSE06": 3, "r²SCAN": 15, "PBEsol": 6}}, "with pure p spin": {"all_electron_a_in_HSE06_MHz": -58.8, "VASP's_error_percent": {"HSE06": 5, "r²SCAN": 69, "PBEsol": 19}}, "VASP's_error_in_b_in_HSE06_percent": 2}}, "¹⁷⁷Hf": {"I": "7/2", "γ/2π_MHz/T": 1.728, "Q_barn": 3.37, "natural_abundance_percent": 18.6, "tests_on_radicals": {"with pure d spin": "none", "with s-like spin": {"all_electron_a_in_HSE06_MHz": 511, "VASP's_error_percent": {"HSE06": 10, "r²SCAN": 10, "PBEsol": 12}}, "VASP's_error_in_b_in_HSE06_percent": -7}}}, "about_the_shells": "No symmetry was imposed on the runs. The approximate point group has those of the crystal's operations that keep the nearby atoms within 0.07 Å (0.2 Å in a flexible network, if its bonds match), and the main spins and their couplings within 15%, in HSE06 or on a mesh if one was run. Spins and tensors are averaged over it, since the supercell and its k-point often have less symmetry than the defect. Where they split like nuclei by more than that, the group found is too low. A shell is the nuclei of one element that lie about as far from the defect's middle and whose principal values match within about 5% of the largest, by symmetry or by chance. Its values are their mean, and its place, neighbours and axis are those of one of them. Only the defect's own atoms, those with the most spin and the most strongly coupled are given, and none that lies nearly as close to the defect's image in the next cell. The values are for one frozen structure, whose spin can be gathered on fewer atoms than ESR finds. A real centre that hops or tunnels between like distortions shows their average, and one on another of the host's sites may differ.", "approximate_point_group": "C1", "shells": [{"nucleus": "⁸⁷Sr", "count": 1, "role": "the defect's own", "place_Å": "-1.40 -1.40 0.20", "from_the_nearest_atom_with_the_most_spin_Å": 2.37, "neighbours": "7 O at 2.33 to 2.47 Å", "spin_on_each_atom": {"HSE06": 0.017, "DD-PBE0": 0.017, "r²SCAN": 0.017, "PBEsol": 0.018}, "spin_in_its_sphere_in_HSE06": {"s": 0.007, "p": 0.01, "d": 0.009, "f": 0.002}, "isotropic_a_MHz": {"HSE06": -16.2, "DD-PBE0": -16.2, "r²SCAN": -21.4, "PBEsol": -13.4}, "axial_b_MHz": {"HSE06": -5.2, "DD-PBE0": -5.23, "r²SCAN": -5.48, "PBEsol": -5.64}, "principal_values_in_HSE06_MHz": [-26.6, -11.1, -11.0], "axis_of_b_in_HSE06": "0.87 -0.48 0.12", "quadrupole_coupling_eQVzz/h_MHz": {"HSE06": -68.5, "DD-PBE0": -68.5, "r²SCAN": -69.8, "PBEsol": -66.1}, "η_in_HSE06": 0.81}, {"nucleus": "¹⁸³W", "count": 1, "role": "the defect's own", "place_Å": "1.40 1.40 -0.20", "from_the_nearest_atom_with_the_most_spin_Å": 3.87, "neighbours": "7 O at 1.80 to 2.24 Å", "spin_on_each_atom": {"HSE06": -0.001, "DD-PBE0": -0.001, "r²SCAN": -0.001, "PBEsol": -0.001}, "spin_in_its_sphere_in_HSE06": {"d": -0.001}, "isotropic_a_MHz": {"HSE06": -0.06, "DD-PBE0": -0.04, "PBEsol": -0.14}, "axial_b_MHz": {"HSE06": 0.04, "DD-PBE0": 0.04, "r²SCAN": 0.04, "PBEsol": 0.04}, "principal_values_in_HSE06_MHz": [-0.13, -0.08, 0.02]}, {"nucleus": "¹⁷O", "count": 1, "role": "the one with the most spin in HSE06", "place_Å": "0.74 -2.33 0.60", "neighbours": "2 Hf at 2.03 to 2.08 Å, 1 O at 2.07 Å and 1 Sr at 2.37 Å", "spin_on_each_atom": {"HSE06": 0.529, "DD-PBE0": 0.524, "r²SCAN": 0.505, "PBEsol": 0.464}, "spin_in_its_sphere_in_HSE06": {"s": 0.011, "p": 0.456}, "isotropic_a_MHz": {"HSE06": -56.8, "DD-PBE0": -53.7, "r²SCAN": -82.6, "PBEsol": -38.4}, "core's_part_of_a_in_HSE06_MHz": 74.6, "axial_b_MHz": {"HSE06": -86.7, "DD-PBE0": -85.9, "r²SCAN": -83.0, "PBEsol": -73.7}, "principal_values_in_HSE06_MHz": [-230, 30.8, 29.0], "axis_of_b_in_HSE06": "0.91 -0.19 0.38", "quadrupole_coupling_eQVzz/h_MHz": {"HSE06": -8.4, "DD-PBE0": -8.28, "r²SCAN": -7.7, "PBEsol": -6.72}, "η_in_HSE06": 0.29}, {"nucleus": "¹⁷O", "count": 1, "place_Å": "2.58 -2.72 1.49", "from_the_nearest_atom_with_the_most_spin_Å": 2.07, "neighbours": "1 O at 2.07 Å and 4 Hf at 2.21 to 2.49 Å", "spin_on_each_atom": {"HSE06": 0.441, "DD-PBE0": 0.44, "r²SCAN": 0.431, "PBEsol": 0.412}, "spin_in_its_sphere_in_HSE06": {"s": 0.013, "p": 0.38}, "isotropic_a_MHz": {"HSE06": -81.0, "DD-PBE0": -77.7, "r²SCAN": -100, "PBEsol": -59.2}, "core's_part_of_a_in_HSE06_MHz": 62.1, "axial_b_MHz": {"HSE06": -72.3, "DD-PBE0": -72.1, "r²SCAN": -70.7, "PBEsol": -65.2}, "principal_values_in_HSE06_MHz": [-226, -9.22, -8.05], "axis_of_b_in_HSE06": "0.88 -0.04 0.47", "quadrupole_coupling_eQVzz/h_MHz": {"HSE06": -6.55, "DD-PBE0": -6.53, "r²SCAN": -6.28, "PBEsol": -5.76}, "η_in_HSE06": 0.06}, {"nucleus": "¹⁷⁷Hf", "count": 1, "place_Å": "0.93 -1.69 2.57", "from_the_nearest_atom_with_the_most_spin_Å": 2.08, "neighbours": "7 O at 1.97 to 2.56 Å", "spin_on_each_atom": {"HSE06": -0.014, "DD-PBE0": -0.013, "r²SCAN": -0.013, "PBEsol": -0.01}, "spin_in_its_sphere_in_HSE06": {"s": -0.001, "p": -0.001, "d": -0.013}, "isotropic_a_MHz": {"HSE06": -25.9, "DD-PBE0": -24.8, "r²SCAN": -22.5, "PBEsol": -17.3}, "axial_b_MHz": {"HSE06": -0.9, "DD-PBE0": -0.88, "r²SCAN": -0.89, "PBEsol": -0.86}, "principal_values_in_HSE06_MHz": [-27.6, -25.8, -24.1]}, {"nucleus": "¹⁷⁷Hf", "count": 1, "place_Å": "1.44 -4.00 -0.32", "from_the_nearest_atom_with_the_most_spin_Å": 2.03, "neighbours": "7 O at 2.01 to 2.49 Å", "spin_on_each_atom": {"HSE06": -0.015, "DD-PBE0": -0.015, "r²SCAN": -0.014, "PBEsol": -0.01}, "spin_in_its_sphere_in_HSE06": {"s": -0.001, "p": -0.001, "d": -0.014}, "isotropic_a_MHz": {"HSE06": -23.3, "DD-PBE0": -22.4, "r²SCAN": -20.3, "PBEsol": -15.9}, "axial_b_MHz": {"HSE06": -0.9, "DD-PBE0": -0.88, "r²SCAN": -0.8, "PBEsol": -0.66}, "principal_values_in_HSE06_MHz": [-25.1, -22.8, -22.1], "axis_of_b_in_HSE06": "0.36 0.47 0.81"}, {"nucleus": "¹⁷⁷Hf", "count": 1, "place_Å": "3.19 -4.33 2.87", "from_the_nearest_atom_with_the_most_spin_Å": 3.89, "neighbours": "7 O at 2.04 to 2.27 Å", "spin_on_each_atom": {"HSE06": 0.005, "DD-PBE0": 0.006, "r²SCAN": 0.005, "PBEsol": 0.007}, "spin_in_its_sphere_in_HSE06": {"p": 0.001, "d": 0.003}, "isotropic_a_MHz": {"HSE06": 5.35, "DD-PBE0": 5.4, "r²SCAN": 3.24, "PBEsol": 2.56}, "axial_b_MHz": {"HSE06": 2.83, "DD-PBE0": 2.88, "r²SCAN": 2.9, "PBEsol": 3.2}, "principal_values_in_HSE06_MHz": [11.0, 2.56, 2.49], "axis_of_b_in_HSE06": "0.05 -0.70 0.72"}, {"nucleus": "¹⁷⁷Hf", "count": 1, "place_Å": "3.59 -1.25 0.19", "from_the_nearest_atom_with_the_most_spin_Å": 3.08, "neighbours": "7 O at 2.02 to 2.24 Å", "spin_on_each_atom": {"HSE06": -0.005, "DD-PBE0": -0.004, "r²SCAN": -0.005, "PBEsol": -0.004}, "spin_in_its_sphere_in_HSE06": {"d": -0.004}, "isotropic_a_MHz": {"HSE06": -7.55, "DD-PBE0": -7.4, "r²SCAN": -8.08, "PBEsol": -7.36}, "axial_b_MHz": {"HSE06": -0.37, "DD-PBE0": -0.36, "r²SCAN": -0.41, "PBEsol": -0.32}, "principal_values_in_HSE06_MHz": [-8.3, -7.25, -7.12], "axis_of_b_in_HSE06": "0.56 0.65 -0.51"}], "agreement_between_methods": {"about": "Each is against HSE06. The overlap is 1 − Σ|s − s′|/Σ(|s| + |s′|) over all atoms, and is 1 where their spins are the same. The counts and the mean are over the shells above that have a principal value of 5 MHz or more in HSE06, and the mean is of the changes' sizes, in the principal value whose axis lies nearest to that of HSE06's largest. DD-PBE0 has nearly HSE06's share of exact exchange in this host, so their agreement is little test.", "DD-PBE0": {"overlap_of_the_atoms'_spins": 0.99, "shells_with_the_same_sign_of_a": "7 of 7", "same_strongest_shell": true, "mean_change_in_the_largest_principal_value_percent": 2}, "r²SCAN": {"overlap_of_the_atoms'_spins": 0.97, "shells_with_the_same_sign_of_a": "7 of 7", "same_strongest_shell": true, "mean_change_in_the_largest_principal_value_percent": 12}, "PBEsol": {"overlap_of_the_atoms'_spins": 0.91, "shells_with_the_same_sign_of_a": "7 of 7", "same_strongest_shell": false, "mean_change_in_the_largest_principal_value_percent": 18}}, "host_crystal": {"space_group": "P2_1/c", "primitive_cell_Å": ["5.1136 0.0000 -0.0068", "0.0000 5.1816 0.0000", "-0.8647 0.0000 5.2237"], "supercell_matrix": [[-1, 2, -1], [1, 2, 1], [2, -1, -1]], "nearest_image_Å": 12.4}, "run_times": ["a rough start in PBEsol or PBEsol+U, an HSE06 relaxation, and the couplings in HSE06 and then in the three other methods, in VASP (144 atoms): 7,636 s on 16 vCPUs (Intel Xeon)."]}